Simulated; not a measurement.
{"formula": "BiVO4", "space_group": "C2/c", "property": "Bader charges", "method": {"name": "r²SCAN, with Bader's analysis of the density", "program": "our DFT code", "known_error": "In our tests on over 100 crystals, our DFT code's and VASP's mean charges of an element differed by 0.01 e in the median, and by about 0.3 e at most, in perchlorates, where our DFT code's match a calculation with all the electrons."}, "notes": ["Sites are numbered by element in the order of the structure's list, and are given only where an element's atoms differ by 0.05 e or more.", "A Bader charge is not an oxidation state: in a salt it's usually smaller, and in an alloy it also counts how the atoms share the space.", "Our own script averages the atoms' charges, and gives any maximum of the density on a bond between two like atoms of a non-metal or metalloid to those atoms.", "The values leave out spin–orbit coupling.", "The remaining notes are on the crystal's structure and ground state.", "A crystal with this formula and space group has been made, but this one began from another, predicted structure, and needn't have the same arrangement of atoms.", "With spin–orbit coupling a gap in r²SCAN is usually too narrow, so it needn't be nearer the real one than the gap without."], "values": {"mean_charges_e": {"Bi": 2.1, "V": 2.22, "O": -1.08}, "charges_of_unlike_sites_e": {"O1": -0.97, "O2": -1.19}, "mean_basin_volumes_Å3": {"Bi": 18.5, "V": 7.6, "O": 16.2}}, "structure": {"cell": {"a": 5.708, "b": 11.571, "c": 5.821, "beta": 108.6}, "sites": [["Bi", "4e", 0, 0.1027, 0.25], ["V", "4e", 0, 0.3871, 0.25], ["O", "8f", 0.0102, 0.3018, 0.4808], ["O", "8f", 0.2235, 0.0297, 0.6402]], "relaxed_in": "r²SCAN", "starting_structure": "a calculated one from the Materials Project"}, "ground_state": {"method": "r²SCAN", "program": "our DFT code", "energy_above_hull_meV_per_atom": 76, "magnetic_order": "none"}, "notes_on_the_results": {"notes": ["The remaining notes are on the crystal's structure and ground state.", "The crystal lies 76 meV per atom above another structure of this formula, one from the Materials Project in space group I4_1/a.", "Without spin–orbit coupling, a wide gap in r²SCAN of an oxide of Bi is typically within about 10% of the measured edge of absorption."]}, "run_times": {"this_property": ["Our DFT code, r²SCAN single point with Bader charges (12 atoms, 240 k-points): 26 s on 4 vCPUs (AMD EPYC)."]}}